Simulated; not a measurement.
{"material": "amorphous SiO₂/largely crystalline HfO₂ with an oxide layer of 50% Ga and 50% Sc", "family": "dipole layers between amorphous silica and largely crystalline hafnia", "design": {"dopant": "Ga", "codopant": "Sc", "share": 50}, "added_cations_1e14_per_cm2": {"Ga": 3.63, "Sc": 3.63}, "method": "Learned potentials made this structure. NEP89 quenched the two films, and PET-MAD relaxed them, and then, with every mass set to 25 u, melted the middle of the stack at 5000 K, held it at 3200 K for 4.5 ps, cooled it to 1400 K in 9 ps and then to 100 K, and relaxed it. r²SCAN at 500 eV (PAW, Γ point, dipole correction) then relaxed it for up to 12 steps, towards 0.12 eV/Å. Atoms tagged 0 stayed where the potentials put them, and those tagged 2 moved as one body. The undoped stacks' and crystalline oxides' values were calculated beforehand in the DFT code, with the same PAW files. A threshold shift is the vacuum step of a blank, which is the same stack with a layer of HfO₂, less this stack's.", "check_against_measurements": "This method missed its check: for six elements, differences between mean shifts were 0.32 V off, where 0.25 was allowed and predicting no change gives 0.44. That supports a large change's direction, and not its size. The other quantities are unchecked. No measured shift was compared for Ga. Measured with Sc alone, in other stacks: −0.05 V for a whole film of its oxide, with fixed charge taken out (Adachi et al., ECS Transactions 11(4), 157, 2007).", "limits": "There is no silicon channel, gate metal or fixed charge, and the layer was put at the interface by hand. The potentials have no explicit long-range electrostatics. PET-MAD's energies favour large dipoles more than r²SCAN's do, so it probably exaggerates differences between layers. The slab's free faces can set its gap. The melt's height is fixed by an assumed volume for each oxide, which the added thickness mostly repeats.", "note": "This is one small glass. Its step scatters from glass to glass by 0.6 to 1.2 V, depending on the layer, so only the mean of many is a prediction. A state's shares are as the DFT code divides it among the atoms, and another division would give other shares.", "zero_of_the_shifts": "The blank only adds HfO₂ to HfO₂, which should shift nothing, yet its vacuum step lies 0.26 ± 0.05 V from that of the stack with no layer, for an unknown cause. So the zero of these shifts is unsure by about that much, and those from the blank were mostly more negative than the measured ones. This layer's mean shift is negative from the blank and positive from the stack with no layer, so the calculation doesn't show which way it moves a threshold.", "threshold_shift_of_all_cells_V": {"mean": -0.052, "standard_error": 0.061, "cells": 126, "mean_from_the_stack_with_no_layer": 0.207}, "r2SCAN": {"vacuum_step_hafnia_less_silica_eV": -0.992, "slab_gap_eV": 4.201, "highest_filled_state_shares": {"O": 0.95, "Si": 0.0, "Hf": 0.03, "Ga": 0.01, "Sc": 0.01}, "lowest_empty_state_shares": {"O": 0.51, "Si": 0.04, "Hf": 0.28, "Ga": 0.07, "Sc": 0.1}, "threshold_shift_V": 0.016, "largest_force_left_eV_per_angstrom": 0.05, "dopants": {"Ga": {"effective_coordination_number": 4.27, "oxygen_bond_angstrom": 1.906, "share_of_its_oxygens_on_Si": 0.53, "share_of_its_oxygens_on_Hf": 0.47}, "Sc": {"effective_coordination_number": 4.59, "oxygen_bond_angstrom": 2.07, "share_of_its_oxygens_on_Si": 0.56, "share_of_its_oxygens_on_Hf": 0.5}}, "Si_O_Si_bridges": 39, "oxygens_on_one_Si": 18, "O_O_bonds": 0}, "structure_from_the_learned_potentials": {"cell_angstrom": [10.5, 10.5, 29.0], "elements": "O O O O O O Si O Si Si Si O O O O O Si Si Si O O O O O O Si Si Si O O O Si O O O O Si O O O O Si O O O O Si Si O O Si Si O O Si O O O O O Si Si Si Si O O O Si O O O Si O O Hf O O Hf O Hf O O O Hf O Hf O O O O Hf O Hf Hf Hf Hf O O O O O O Hf O O O Hf O Hf O O O O Hf O O Hf Hf O O O Hf O O Hf O Hf O O O Hf Hf O O O Hf Hf O O O O Hf O O O O Ga Ga Sc Ga O Ga O O O Sc O O O Sc O O Sc O", "tags": "10111001101101000101001001100010000101111001000010001111001111100101010121112212222122111221211121121122211112112222121221122112211122122111222111111111111111111111", "positions_angstrom": [[7.886, 2.502, 10.087], [5.072, 6.774, 6.613], [5.048, 6.586, 10.209], [7.998, 4.3, 11.876], [1.329, 8.055, 11.992], [7.881, 7.636, 6.276], [1.552, 8.604, 6.618], [6.77, 8.348, 11.021], [4.001, 5.36, 9.998], [4.148, 9.952, 6.451], [8.041, 9.326, 10.993], [2.792, 5.626, 11.118], [2.979, 3.093, 6.52], [1.027, 1.832, 13.865], [3.766, 5.393, 8.343], [9.77, 1.144, 8.708], [4.413, 2.364, 6.752], [7.026, 0.469, 13.154], [8.202, 1.289, 9.111], [9.717, 3.767, 14.018], [1.189, 4.68, 8.102], [5.832, 3.13, 6.444], [3.113, 9.898, 13.054], [2.469, 7.542, 7.483], [9.342, 5.638, 5.555], [0.207, 2.939, 13.064], [4.049, 0.389, 12.135], [9.357, 4.074, 6.001], [6.7, 7.83, 8.467], [0.802, 9.751, 7.482], [0.854, 6.9, 9.916], [0.252, 5.694, 8.963], [4.373, 0.968, 5.903], [9.897, 6.681, 7.962], [2.63, 5.498, 6.02], [7.115, 6.584, 17.63], [3.447, 0.871, 8.905], [9.727, 2.239, 11.938], [0.896, 9.777, 9.999], [7.143, 1.977, 12.589], [1.227, 3.992, 12.282], [7.42, 2.819, 6.724], [1.883, 1.278, 8.722], [3.268, 7.178, 14.655], [0.444, 3.66, 5.913], [4.423, 2.023, 8.34], [1.805, 4.212, 6.645], [0.62, 0.262, 8.721], [9.38, 8.47, 10.732], [3.784, 10.035, 8.043], [9.432, 7.019, 6.422], [6.34, 7.835, 6.89], [5.576, 0.0, 12.599], [9.855, 4.736, 9.89], [6.49, 7.197, 9.932], [4.458, 3.946, 10.61], [8.34, 2.939, 5.315], [7.462, 1.465, 7.657], [8.181, 10.034, 12.438], [3.8, 0.521, 10.507], [3.162, 5.707, 15.318], [8.757, 5.35, 10.922], [4.586, 8.594, 18.738], [3.541, 6.37, 7.068], [8.438, 3.956, 7.399], [7.77, 10.41, 9.824], [2.795, 9.296, 5.746], [8.198, 2.714, 11.662], [5.598, 9.187, 6.326], [7.66, 6.104, 10.068], [0.24, 7.899, 5.879], [0.488, 8.364, 10.647], [7.734, 3.182, 21.666], [3.569, 1.388, 19.891], [2.212, 10.278, 19.516], [6.441, 5.029, 19.642], [7.734, 10.184, 21.667], [3.896, 1.429, 22.164], [9.533, 1.161, 16.204], [1.23, 6.678, 23.259], [7.778, 1.431, 23.624], [10.262, 6.68, 21.865], [10.261, 3.18, 21.867], [10.073, 1.474, 18.276], [2.525, 4.928, 23.635], [1.231, 3.178, 23.259], [0.857, 10.281, 17.957], [3.797, 1.754, 15.948], [6.208, 1.477, 19.748], [7.778, 4.93, 23.622], [6.485, 3.177, 23.253], [1.274, 8.302, 19.454], [9.148, 4.929, 22.151], [2.184, 3.241, 19.517], [2.541, 6.687, 19.639], [7.359, 10.343, 19.579], [0.084, 1.428, 23.68], [9.375, 8.482, 16.38], [8.8, 10.264, 18.268], [5.338, 1.427, 23.685], [1.074, 1.483, 19.785], [0.903, 6.48, 13.851], [1.231, 10.177, 23.26], [0.084, 4.929, 23.681], [2.484, 6.682, 21.678], [6.033, 3.196, 17.835], [7.431, 3.211, 19.512], [8.925, 4.756, 20.009], [4.748, 1.574, 18.095], [10.26, 10.178, 21.868], [8.536, 2.845, 17.826], [3.685, 8.556, 20.132], [5.009, 10.178, 21.872], [6.484, 6.677, 23.253], [2.525, 1.432, 23.636], [5.337, 8.427, 23.684], [7.966, 6.435, 19.462], [9.148, 1.429, 22.152], [3.695, 4.997, 20.049], [2.483, 3.183, 21.676], [7.735, 6.682, 21.666], [0.311, 5.037, 17.424], [3.572, 3.3, 18.151], [2.526, 8.43, 23.633], [3.897, 8.428, 22.162], [9.772, 6.638, 18.326], [7.464, 1.895, 16.258], [5.338, 4.928, 23.684], [7.777, 8.43, 23.621], [3.86, 9.944, 18.114], [9.546, 5.743, 14.071], [10.058, 8.663, 18.327], [0.083, 8.427, 23.681], [5.009, 3.178, 21.872], [4.083, 7.105, 18.242], [6.485, 10.177, 23.254], [9.148, 8.428, 22.151], [9.712, 6.132, 11.977], [0.762, 3.132, 17.888], [9.405, 5.447, 16.082], [5.009, 6.677, 21.87], [3.896, 4.928, 22.163], [2.483, 10.184, 21.677], [6.329, 3.002, 15.11], [3.651, 1.83, 12.83], [4.445, 5.132, 16.227], [4.589, 3.371, 15.396], [8.193, 6.973, 16.249], [4.98, 4.947, 18.237], [1.99, 8.265, 13.819], [1.308, 5.187, 19.253], [1.198, 6.021, 12.008], [8.839, 1.526, 20.032], [8.769, 8.398, 19.979], [1.121, 9.634, 14.734], [9.635, 10.061, 15.136], [1.863, 5.563, 16.335], [6.124, 8.79, 19.11], [3.401, 4.436, 14.188], [3.292, 3.738, 12.224], [8.052, 6.961, 14.431], [6.386, 0.634, 17.306], [2.507, 0.803, 14.516], [7.554, 0.39, 14.681]]}, "structure_after_r2SCAN": {"cell_angstrom": [10.5, 10.5, 29.0], "elements": "O O O O O O Si O Si Si Si O O O O O Si Si Si O O O O O O Si Si Si O O O Si O O O O Si O O O O Si O O O O Si Si O O Si Si O O Si O O O O O Si Si Si Si O O O Si O O O Si O O Hf O O Hf O Hf O O O Hf O Hf O O O O Hf O Hf Hf Hf Hf O O O O O O Hf O O O Hf O Hf O O O O Hf O O Hf Hf O O O Hf O O Hf O Hf O O O Hf Hf O O O Hf Hf O O O O Hf O O O O Ga Ga Sc Ga O Ga O O O Sc O O O Sc O O Sc O", "tags": "10111001101101000101001001100010000101111001000010001111001111100101010121112212222122111221211121121122211112112222121221122112211122122111222111111111111111111111", "positions_angstrom": [[7.918, 2.528, 10.063], [5.072, 6.774, 6.613], [5.003, 6.642, 10.205], [7.964, 4.345, 11.848], [1.321, 8.09, 11.964], [7.881, 7.636, 6.276], [1.552, 8.604, 6.618], [6.76, 8.359, 11.027], [3.972, 5.403, 10.003], [4.148, 9.952, 6.451], [8.016, 9.356, 11.012], [2.731, 5.663, 11.09], [2.979, 3.093, 6.52], [0.936, 1.989, 13.954], [3.766, 5.393, 8.343], [9.77, 1.144, 8.708], [4.413, 2.364, 6.752], [6.936, 0.535, 13.121], [8.202, 1.289, 9.111], [9.629, 3.946, 14.035], [1.189, 4.68, 8.102], [5.832, 3.13, 6.444], [3.023, 10.002, 13.033], [2.469, 7.542, 7.483], [9.342, 5.638, 5.555], [0.122, 3.081, 13.124], [3.982, 0.457, 12.125], [9.357, 4.074, 6.001], [6.7, 7.83, 8.467], [0.802, 9.751, 7.482], [0.833, 6.927, 9.886], [0.252, 5.694, 8.963], [4.373, 0.968, 5.903], [9.897, 6.681, 7.962], [2.63, 5.498, 6.02], [6.957, 7.109, 17.457], [3.447, 0.871, 8.905], [9.664, 2.294, 12.03], [0.9, 9.787, 9.992], [7.045, 2.022, 12.504], [1.152, 4.074, 12.287], [7.42, 2.819, 6.724], [1.883, 1.278, 8.722], [3.167, 7.381, 14.541], [0.444, 3.66, 5.913], [4.423, 2.023, 8.34], [1.805, 4.212, 6.645], [0.62, 0.262, 8.721], [9.368, 8.532, 10.743], [3.784, 10.035, 8.043], [9.432, 7.019, 6.422], [6.34, 7.835, 6.89], [5.494, 0.038, 12.595], [9.83, 4.738, 9.862], [6.461, 7.219, 9.935], [4.43, 4.0, 10.632], [8.34, 2.939, 5.315], [7.462, 1.465, 7.657], [8.121, 10.102, 12.444], [3.779, 0.542, 10.497], [3.003, 5.936, 15.235], [8.732, 5.374, 10.877], [4.343, 8.975, 18.611], [3.541, 6.37, 7.068], [8.438, 3.956, 7.399], [7.742, 10.429, 9.832], [2.795, 9.296, 5.746], [8.157, 2.759, 11.648], [5.598, 9.187, 6.326], [7.611, 6.106, 10.038], [0.24, 7.899, 5.879], [0.47, 8.376, 10.626], [7.445, 3.601, 21.524], [3.307, 1.783, 19.771], [1.966, 10.666, 19.384], [6.197, 5.458, 19.448], [7.445, 10.602, 21.524], [3.606, 1.848, 22.021], [9.364, 1.524, 16.065], [0.941, 7.097, 23.116], [7.489, 1.85, 23.481], [9.973, 7.099, 21.722], [9.972, 3.598, 21.724], [9.847, 1.855, 18.158], [2.236, 5.347, 23.492], [0.942, 3.597, 23.116], [0.639, 10.674, 17.808], [3.7, 2.03, 15.898], [5.95, 1.897, 19.665], [7.488, 5.349, 23.479], [6.196, 3.596, 23.111], [1.023, 8.709, 19.33], [8.859, 5.348, 22.008], [1.919, 3.625, 19.4], [2.272, 7.09, 19.504], [7.104, 10.757, 19.399], [-0.205, 1.847, 23.537], [9.228, 8.856, 16.215], [8.586, 10.656, 18.118], [5.049, 1.846, 23.542], [0.821, 1.859, 19.67], [0.765, 6.587, 13.854], [0.942, 10.596, 23.117], [-0.206, 5.348, 23.538], [2.195, 7.1, 21.535], [5.762, 3.573, 17.713], [7.184, 3.62, 19.361], [8.663, 5.16, 19.841], [4.516, 1.952, 18.027], [9.971, 10.597, 21.725], [8.277, 3.175, 17.676], [3.42, 8.953, 19.988], [4.72, 10.597, 21.729], [6.195, 7.096, 23.11], [2.236, 1.85, 23.493], [5.048, 8.846, 23.542], [7.722, 6.865, 19.293], [8.859, 1.848, 22.009], [3.431, 5.402, 19.909], [2.194, 3.602, 21.533], [7.446, 7.101, 21.524], [0.106, 5.423, 17.339], [3.297, 3.658, 18.027], [2.236, 8.849, 23.49], [3.608, 8.847, 22.019], [9.578, 7.041, 18.21], [7.301, 2.12, 16.153], [5.048, 5.347, 23.542], [7.488, 8.848, 23.478], [3.631, 10.331, 17.984], [9.38, 5.928, 13.993], [9.825, 9.054, 18.193], [-0.206, 8.846, 23.538], [4.72, 3.597, 21.729], [3.828, 7.495, 18.102], [6.196, 10.596, 23.111], [8.859, 8.847, 22.008], [9.675, 6.196, 11.902], [0.5, 3.525, 17.789], [9.192, 5.793, 16.001], [4.72, 7.096, 21.727], [3.606, 5.347, 22.02], [2.194, 10.603, 21.534], [6.199, 3.226, 14.971], [3.571, 1.904, 12.801], [4.322, 5.424, 16.113], [4.495, 3.654, 15.363], [8.023, 7.375, 16.046], [4.684, 5.308, 18.149], [1.91, 8.472, 13.757], [1.048, 5.572, 19.173], [1.164, 6.078, 12.061], [8.58, 1.932, 19.887], [8.512, 8.815, 19.831], [1.053, 9.834, 14.681], [9.589, 10.418, 15.018], [1.731, 5.851, 16.292], [5.865, 9.163, 19.046], [3.235, 4.63, 14.14], [3.225, 3.826, 12.221], [7.928, 7.234, 14.233], [6.211, 0.96, 17.32], [2.462, 0.969, 14.506], [7.421, 0.539, 14.656]]}, "run_times": ["melt and quench of 2 cells with the learned potential PET-MAD, 64 runs (164 atoms): 2,582 to 6,351 s each on 4 vCPUs (AMD EPYC, Intel Xeon).", "r²SCAN relaxation, 127 runs (164 atoms): 113 to 1,102 s each on 16 vCPUs (AMD EPYC, Intel Xeon).", "HSE06 single point, 4 runs (164 atoms): 692 to 893 s each on 16 vCPUs (AMD EPYC, Intel Xeon)."]}